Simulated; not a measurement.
{"formula": "Ba2AuIn5", "space_group": "Cmcm", "property": "orbital make-up of the electronic states", "method": {"name": "r²SCAN, with Löwdin's projections of the states", "program": "our DFT code", "known_error": "In our tests on 61 crystals, our DFT code and VASP agreed within 0.05 eV on a centre and 1 point on a share nine times in ten, but another choice of orbitals often changes a share by 10 to 60% of itself, and typically moves a centre by 0.1 eV, or by 0.3 for an early metal's d and 0.7 for a metal's p."}, "notes": ["Our DFT code projects the states on free atoms' orbitals, made orthogonal by Löwdin's method, and our own script averages over energy, so counts and shares are approximate.", "A shell's centre is the mean energy of the middle 80% of its filled states, over all its element's atoms, and its marks are the means around their 10% and 90% points. Its count includes its share of the bonds, so a formally empty shell has one too.", "Energies are from the Fermi level, and states are counted down to −12 eV, or −17 for Ba 5p, In 5s and In 5p. A shell may have gaps between its marks, so its centre is a mean and needn't be a level. Weight in a distant band can pull a mark far out, and the centre too.", "Densities of states are of both spins, and are converged to about 5%, except beside narrow peaks and in dips. Those at the Fermi level are averaged over about 0.1 eV, so beside a steep edge they take in its tail.", "The rest of the states lies in shells that aren't named, such as most elements' outer s, or in no orbital, as between the atoms. Most metals' empty p shells aren't projected on, so their neighbours' counts and shares take in part of that weight.", "The empty d shell of Ba is projected on for the shares, and not for the counts.", "The d shell of Ba is wide enough to take in part of the neighbours' states, so its weight at the Fermi level can be too high.", "These states are calculated without spin–orbit coupling, which would split Au 5d, Ba 5p and In 5p."], "values": {"filled_shells": {"Ba 5p": {"electrons_per_atom": 5.9, "centre_eV": -14.09, "lower_mark_eV": -14.3, "upper_mark_eV": -13.6}, "Au 5d": {"electrons_per_atom": 9.7, "centre_eV": -4.51, "lower_mark_eV": -5.2, "upper_mark_eV": -4.0}, "In 5s": {"electrons_per_atom": 1.3, "centre_eV": -5.46, "lower_mark_eV": -8.0, "upper_mark_eV": -1.9}, "In 5p": {"electrons_per_atom": 2.3, "centre_eV": -2.68, "lower_mark_eV": -7.5, "upper_mark_eV": -0.6}}, "states_at_the_fermi_level_per_eV_per_atom": 0.37, "mean_states_per_eV_per_atom_in_ranges_from_the_fermi_level": {"−1.5 to 0 eV": 0.48, "−0.3 to 0 eV": 0.35, "0 to 0.3 eV": 0.46, "0 to 1.5 eV": 0.47}, "shares_at_the_fermi_level_percent": {"In 5p": 48, "Ba 5d": 29, "In 5s": 9, "Au 5d": 2, "the rest": 12}, "states_at_the_fermi_level_per_eV_per_atom_of_its_element": {"Ba 5d": 0.43, "Au 5d": 0.045, "In 5s": 0.054, "In 5p": 0.28}}, "structure": {"cell": {"a": 4.986, "b": 18.821, "c": 10.268}, "sites": [["Ba", "4a", 0, 0, 0], ["Ba", "4c", 0, 0.2001, 0.25], ["Au", "4c", 0, 0.5597, 0.25], ["In", "4c", 0, 0.4133, 0.25], ["In", "8f", 0, 0.1883, 0.6056], ["In", "8f", 0, 0.3546, 0.5274]], "relaxed_in": "r²SCAN", "starting_structure": "a calculated one from the Alexandria database"}, "ground_state": {"method": "r²SCAN", "program": "our DFT code", "energy_above_hull_meV_per_atom": 49, "magnetic_order": "none"}, "notes_on_the_results": {"notes": ["Within 1.5 eV of the Fermi level the density of states, per eV and atom and averaged over about 0.1 eV, is highest (0.70) at the upper end of that range. Within 1.5 eV of the Fermi level it is lowest (0.33) at −0.35 eV."]}, "run_times": {"this_property": ["Our DFT code, r²SCAN single point with density of states, 2 runs (16 atoms, 256 k-points, 1,372-point k-mesh for the density of states): 1.8 to 2.6 min each on 16 vCPUs (AMD EPYC).", "Of these, the runs added for the analysis of the shells (methods run: r²SCAN) used 29 vCPU-minutes.", "Of these, the runs added for the analysis of the Fermi level (methods run: r²SCAN) used 41 vCPU-minutes.", "A calculation may also rest on runs that weren't added for it."]}}